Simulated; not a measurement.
{"property": "capture of carriers at a defect's level", "host": "monoclinic HfO₂", "formula": "HfO2", "space_group": "P2_1/c", "defect": "W on a site of Hf next to a vacancy of O", "symbol": "W_Hf–v_O", "level": "(+1/0)", "lies_on": "site 1 of O's 2 kinds (4 Hf at a mean 2.20 Å in the crystal)", "series": ["Capture at the levels of W_Hf–v_O in monoclinic HfO₂", "Capture at the (+1/0) level of W_Hf in monoclinic HfO₂, alone and with a neighbouring defect", "Capture at the (+1/0) level of v_O in monoclinic HfO₂, alone and with a neighbouring defect"], "method": "Every value is calculated by DFT, and not measured, in our plane-wave PAW DFT code. Each is under its method's name: the screened hybrid HSE06; DD-r²SCAN, which is r²SCAN with a share of 1/ε∞ = 0.22 of unscreened exact exchange; the middle-range hybrid HISS; or plain r²SCAN, whose gap is too narrow. The cell has 144 sites, on r²SCAN's lattice, with one mean-value k-point and smooth cutoffs centred on 510 eV (HSE06 and HISS) and 540 eV (DD-r²SCAN and r²SCAN). Each charge's start came from a search of many sites, shapes and spins in r²SCAN and HSE06, on an earlier build. HSE06 relaxed those starts. To find two states that a downhill path joins, one charge's structure is then given the other charge and relaxed. Each method relaxed both states at those spins, and followed each along the line through the minima, with closed shells kept unpolarised. Lower electronic states were searched for at both minima's structures, and not at the other points. The points take a looser SCF tolerance than the default, which moved a test's energy by under 0.2 meV. Where the carrier leaves its orbital on the defect, the difference of the two curves is extended as a straight line. Levels have Kumagai and Oba's correction (Phys. Rev. B 89, 195205), and count from that method's own band edges. The ions beyond the cell are added, as a second vibration that a point charge displaces, to the relaxation energies, Huang–Rhys factors, light, barriers and cross-sections. Cross-sections follow Alkauskas, Yan and Van de Walle (Phys. Rev. B 90, 075202), on each method's anharmonic curves. All take HSE06's electron–phonon coupling with the bands within 26 meV of the edge, uncorrected for the cell's charge, and a point charge's Sommerfeld factor at HSE06's harmonic mean mass. That analysis is by our own code. There is no spin–orbit coupling, dispersion term, vibrational entropy or narrowing of the gap by vibrations.", "lab_check": {"result": "This kind missed most of the marks that were set before it was compared with measurements. Only its levels passed. The figures are HSE06's, mostly for Si, Ge and GaN, and no gate oxide or silicon nitride was checked.", "levels": "Passed in HSE06 and DD-r²SCAN, and missed in the other two. 55 of 57 were found, and missed by 0.13 eV on average (10% of the gap), and by up to 0.67. DD-r²SCAN's missed by 0.13, HISS's by 0.18 and r²SCAN's by 0.28. Differences within a host missed by 0.14 eV, which is 90% of their mean size, though those over 0.2 eV had the right sign in 93% of pairs. The only three in oxides (Ga₂O₃ and ZnO) were all about 0.4 eV too shallow (34 to 71% of their depth). HSE06's gaps of GaN and AlN are 8% too narrow, and the other hybrids' 5 to 16% too wide. Oxides' gaps may be further off.", "relaxation_energies": "Missed. 20 were too large by 0.17 eV on average (53% of the measured mean), as an offset and not a factor, and the other hybrids' were larger still. In GaN about 0.07 eV of that comes from how the measured ones are defined. Changes within a host were good to 28%, and those over 0.1 eV had the right sign in 96% of pairs. Ten phonon energies were 37% too low, largely as they leave out the ions beyond the cell.", "light": "Missed. All 16 energies were too low, by 0.45 eV on average (17%; DD-r²SCAN's missed by 12% and HISS's by 11%) and by up to 1.3 in ZnO, though changes over 0.2 eV within a host all had the right sign. Ten widths in GaN were within 11% on average, but their order was unreliable.", "cross_sections": "Missed badly. 30 of 44 got a value. The 16 that release under three times their relaxation energy were off by a median factor of 10, and by up to 10⁵. The other 14 were off by a median factor of about 6,000, and by up to 10¹⁰ or more, nearly all too low, as were all 7 at attractive centres.", "barriers": "Missed. The cross-sections' own had a value for only 11, which missed by 0.02 eV on average, or as much as their size. Of the 16 classical barriers on the curves, 8 were under 0.1 eV, and the rest were 0.12 to 2.3 eV. So a high barrier or a small cross-section here doesn't show that the real capture is slow."}, "known_error": "A random sample, of 69 levels of 25 defects, was repeated in HSE06 in a cell about twice as large, at one k-point. In gaps over 2 eV the levels moved by 0.3% of the gap on average, the relaxation energies by 1.5% of their mean and the barriers by 5% of theirs. In narrower gaps those were 1.3%, 7% and 27%, the last mostly in a few cases. Cross-sections typically moved under twofold, but at worst by over 10⁵ (in Ge). By the later, fuller set of those repeats, about one in nine distances between the minima, and one in seven Huang–Rhys factors, moved by 10% or more. Searching 26 crossings in all coordinates changed their barriers by about 20% of their mean, and lowered 5 by over 0.1 eV. In a small cell, VASP's HSE06 repeated 172 sums of the two relaxation energies to 0.3% of their mean in the wider gaps, and to 0.5% in the narrower. In one more it ended in another electronic state, and was 55% higher. A barrier that rests on an extended curve is rough. Searching 61 defects again, with three times the random moves, found a lower state at 7 of their 183 stable charges (4%).", "definitions": "Q is the mass-weighted distance along the straight line from the higher charge's minimum (x = 0) to the lower's (x = 1). A charge's relaxation energy is its energy at the other's structure above its own minimum. Its phonon energy is from the cell's curvature along Q about that minimum, and its Huang–Rhys factor counts the phonons in its relaxation. A barrier on the curves is the least classical energy at which the two states meet, with the carrier at its band's edge. Tunnelling or a crossing off the line can make a real activation energy far lower, and a repulsive centre's field adds to it. Marcus's is (released − λ)²/4λ, for the mean relaxation energy λ, where the two are within twofold. A capture is inverted if it releases more than the final charge's relaxation energy. Light's energies are vertical ones, between the level and that band's edge. They're given where they lie in the gap and both charges keep the carrier on the defect, and don't show that it glows. A width is at half height, for a Gaussian. It takes one vibration along the line for all those in the cell, and so is narrower than they would give wherever soft and stiff ones both take part. A cross-section is for direct capture by many phonons alone, into one final structure, and is the coefficient over √(3kT/m), with the density-of-states mass. It leaves out capture through excited or hydrogen-like states, other vibrations, Auger capture and light, so a real one can be far larger. The carrier is taken to be in its band, though many oxides trap holes by themselves. A host's atom between the sites, with an empty site beside it, has sometimes just swung aside by about 1 Å, with its bonds whole. A small v is a vacancy.", "notes_with_values_in_HSE06_unless_they_name_another_method": ["In this host HSE06 traps a hole with no defect, about 0.11 eV from its band's edge. So a defect binds one only by as much as its level is deeper than that."], "band_gap_eV": {"HSE06": 5.72, "DD-r²SCAN": 6.58, "HISS": 6.58, "r²SCAN": 4.59}, "level_above_valence_band_eV": {"HSE06": 3.75, "DD-r²SCAN": 4.09, "HISS": 4.24, "r²SCAN": 3.03}, "distance_between_the_minima_u½Å": {"HSE06": 1.96, "DD-r²SCAN": 2.01, "HISS": 2.01, "r²SCAN": 1.93}, "longest_move_of_an_atom_Å": {"HSE06": 0.09, "DD-r²SCAN": 0.09, "HISS": 0.09, "r²SCAN": 0.09}, "part_of_each_relaxation_energy_from_ions_beyond_the_cell_eV": 0.28, "states": [{"charge": 1, "net_spin_μB": 1, "structure_in_HSE06": "One W lies on a 7-fold site of Hf, with 6 O at 1.94 to 2.20 Å. A 4-fold site of O is empty, 2.12 Å from the W.", "relaxation_energy_eV": {"HSE06": 0.84, "DD-r²SCAN": 0.88, "HISS": 0.89, "r²SCAN": 0.8}, "phonon_energy_meV": {"HSE06": 36, "DD-r²SCAN": 36, "HISS": 36, "r²SCAN": 35}, "Huang_Rhys_factor": {"HSE06": 19.0, "DD-r²SCAN": 20.0, "HISS": 20.0, "r²SCAN": 18.0}}, {"charge": 0, "net_spin_μB": 2, "structure_in_HSE06": "One W lies on a 7-fold site of Hf, with 6 O at 2.06 to 2.18 Å. A 4-fold site of O is empty, 2.04 Å from the W.", "relaxation_energy_eV": {"HSE06": 0.85, "DD-r²SCAN": 0.88, "HISS": 0.9, "r²SCAN": 0.8}, "phonon_energy_meV": {"HSE06": 35, "DD-r²SCAN": 35, "HISS": 35, "r²SCAN": 34}, "Huang_Rhys_factor": {"HSE06": 20.0, "DD-r²SCAN": 21.0, "HISS": 21.0, "r²SCAN": 19.0}}], "electron_capture": {"reaction": "W_Hf–v_O(+1) + e⁻ → W_Hf–v_O(0)", "centre": "attractive", "energy_released_eV": {"HSE06": 1.97, "DD-r²SCAN": 2.49, "HISS": 2.33, "r²SCAN": 1.55}, "Marcus's_barrier_eV": {"HSE06": 0.38, "DD-r²SCAN": 0.74, "HISS": 0.57, "r²SCAN": 0.18}, "emitted_light_eV": {"HSE06": 1.13, "DD-r²SCAN": 1.61, "HISS": 1.43, "r²SCAN": 0.76}, "its_width_at_0_K_eV": {"HSE06": 0.49, "DD-r²SCAN": 0.5, "HISS": 0.5, "r²SCAN": 0.47}, "absorbed_light_that_frees_the_carrier_eV": {"HSE06": 2.82, "DD-r²SCAN": 3.37, "HISS": 3.23, "r²SCAN": 2.35}, "doubts_on_the_cross_section": "An attractive centre often captures much faster through its hydrogen-like states.", "direct_multiphonon_cross_section_at_300_K_cm²": {"HSE06": 2.3e-18, "DD-r²SCAN": 2.3e-21, "HISS": 5.5e-20, "r²SCAN": 1.3e-16}, "its_range_among_the_hybrids_in_decades": 3.0, "in_HSE06": {"coupling_eV_per_u½Å": 0.0083, "coupling_taken_at": "W_Hf–v_O(0)", "Sommerfeld_factor_at_300_K": 10.0, "coefficient_at_300_K_cm³_per_s": 2.1e-11, "cross_section_cm²": {"150 K": 1.2e-18, "450 K": 6e-18}, "its_activation_energy_near_300_K_eV": 0.05}}, "hole_capture": {"reaction": "W_Hf–v_O(0) + h⁺ → W_Hf–v_O(+1)", "centre": "neutral", "energy_released_eV": {"HSE06": 3.75, "DD-r²SCAN": 4.09, "HISS": 4.24, "r²SCAN": 3.03}, "barrier_rests_on_an_extended_curve_in": "HSE06, DD-r²SCAN, HISS and r²SCAN", "barrier_on_the_curves_eV": {"HSE06": "over 2.5", "DD-r²SCAN": "over 2.5", "HISS": "over 2.5"}, "Marcus's_barrier_eV": {"HSE06": 2.48, "DD-r²SCAN": "over 2.5", "HISS": "over 2.5", "r²SCAN": 1.56}, "emitted_light_eV": {"HSE06": 2.9, "DD-r²SCAN": 3.21, "HISS": 3.35, "r²SCAN": 2.23}, "its_width_at_0_K_eV": {"HSE06": 0.48, "DD-r²SCAN": 0.49, "HISS": 0.5, "r²SCAN": 0.47}, "absorbed_light_that_frees_the_carrier_eV": {"HSE06": 4.59, "DD-r²SCAN": 4.97, "HISS": 5.15, "r²SCAN": 3.83}, "doubts_on_the_cross_section": "In HSE06 the capture releases over three times its relaxation energy, where one vibration gives far too little, and other routes usually take over.", "direct_multiphonon_cross_section_at_300_K_cm²": {"HSE06": "under 1e-24", "DD-r²SCAN": "under 1e-24", "HISS": "under 1e-24", "r²SCAN": "under 1e-24"}, "in_HSE06": {"coupling_eV_per_u½Å": 0.016, "coupling_taken_at": "W_Hf–v_O(+1)", "Sommerfeld_factor_at_300_K": 1.0}}, "agreement_between_methods": {"the_level_lies": {"in the gap's upper half": "HSE06, DD-r²SCAN, HISS and r²SCAN"}, "the_lower_barrier_on_the_curves_is": {"the electron's": "HSE06, DD-r²SCAN, HISS and r²SCAN"}, "the_electron's_capture_is": {"inverted": "HSE06, DD-r²SCAN, HISS and r²SCAN"}, "the_hole's_capture_is": {"inverted": "HSE06, DD-r²SCAN, HISS and r²SCAN"}, "range_of_λ_among_the_hybrids_as_percent_of_its_mean": 6}, "atoms_in_HSE06": {"orbital_that_takes_the_carrier": "By Löwdin's projections at x = 0.5 and one k-point, which can make like atoms differ, it has 70% on W1 (mostly d), and 1% on the half of the atoms that is furthest from the defect.", "bonds_and_near_distances_that_change_most_Å_from_+1_to_0": ["O1–W1 1.937 → 2.058", "Hf3–W1 3.470 → 3.357", "O4–W1 2.070 → 2.169", "Hf5–O1 2.128 → 2.042", "Hf1–W1 3.388 → 3.311", "Hf6–O4 2.322 → 2.248", "Hf3–Hf1 4.092 → 4.027", "Hf4–O1 2.164 → 2.103", "O3–W1 2.061 → 2.107"], "shortest_distances_between_a_vacancy's_neighbours_Å": ["Hf–W 3.37 → 3.31 (3.41 in the perfect crystal)", "Hf–W 3.39 → 3.31 (3.44 in the perfect crystal)", "Hf–W 3.47 → 3.36 (3.46 in the perfect crystal)", "Hf–Hf 3.52 → 3.49 (3.44 in the perfect crystal)", "Hf–Hf 3.60 → 3.54 (3.56 in the perfect crystal)", "Hf–Hf 4.09 → 4.03 (4.02 in the perfect crystal)"], "columns": "atom | place at x = 0, in Å from the defect's middle | move to x = 1, in Å | moments at x = 0 and 1, in μB | Bader charges likewise", "nearest_atoms": ["W1 | 0.77 -0.53 -0.49 | -0.06 0.00 0.06 | 0.84 1.60 | 2.02 1.64", "O1 | 1.94 0.84 -1.20 | 0.03 0.06 -0.01 | 0.04 0.07 | -1.28 -1.32", "O2 | 1.47 0.03 1.32 | 0.06 0.06 0.03 | 0.01 0.04 | -1.33 -1.34", "O3 | 2.44 -1.69 -0.16 | 0.01 0.00 -0.01 | 0.03 0.03 | -1.30 -1.32", "O4 | 0.17 -1.98 -1.85 | -0.02 -0.05 -0.05 | 0.02 0.04 | -1.36 -1.38", "O5 | -0.32 0.44 -2.02 | -0.03 0.00 -0.02 | 0.02 0.04 | -1.38 -1.39", "Hf1 | -1.42 2.02 -0.95 | 0.03 -0.03 0.03 | -0.02 0.01 | 2.65 2.60", "O6 | -0.25 -2.07 0.71 | -0.01 -0.05 -0.01 | 0.02 0.04 | -1.39 -1.39", "Hf2 | 0.41 1.58 2.11 | -0.01 0.00 -0.01 | -0.01 -0.01 | 2.69 2.65", "Hf3 | -1.87 -1.07 1.70 | 0.02 0.02 -0.01 | -0.01 0.00 | 2.68 2.66", "O7 | -0.34 2.94 0.70 | 0.01 0.04 0.01 | 0.00 0.00 | -1.44 -1.43", "O8 | -1.17 0.46 2.98 | 0.00 0.00 0.02 | 0.00 -0.01 | -1.43 -1.43", "Hf4 | 1.23 1.58 -3.10 | 0.01 -0.03 0.03 | 0.01 0.02 | 2.77 2.77", "Hf5 | 3.71 2.00 -0.92 | -0.03 -0.01 -0.01 | 0.01 0.02 | 2.78 2.77", "Hf6 | 1.25 -3.61 -3.10 | -0.01 0.01 0.00 | 0.00 0.01 | 2.77 2.77"]}, "curves_in_HSE06": {"columns": "x | Q in u½Å | the cell's energy in eV above its own minimum, of W_Hf–v_O(+1) | of W_Hf–v_O(0). Brackets mark a point that the curve leaves out, as one charge's electrons are changing their state there or before it, and a dash one that wasn't obtained.", "points": ["-1.98 | -3.89 | 2.615 | –", "-1.48 | -2.91 | 1.414 | (3.308)", "-0.99 | -1.94 | 0.612 | 2.253", "-0.49 | -0.97 | 0.147 | 1.266", "0.00 | 0.00 | 0.000 | 0.564", "0.25 | 0.49 | 0.036 | 0.316", "0.50 | 0.98 | 0.143 | 0.140", "0.75 | 1.47 | 0.319 | 0.035", "1.00 | 1.96 | 0.560 | 0.000", "1.50 | 2.94 | 1.234 | 0.138", "2.04 | 4.01 | 2.245 | 0.598", "2.60 | 5.10 | 3.574 | 1.399", "3.19 | 6.25 | (5.286) | 2.600"]}, "host_crystal": {"primitive_cell_Å": ["5.1136 0.0000 -0.0068", "0.0000 5.1816 0.0000", "-0.8647 0.0000 5.2237"], "supercell_matrix": [[-1, 2, -1], [1, 2, 1], [2, -1, -1]], "nearest_image_Å": 12.4, "means_over_directions_in_r²SCAN": {"optical_permittivity": 4.55, "static_permittivity": 17.6, "mean_longitudinal_optical_phonon_meV": 83}, "masses_of_one_band_and_valley_in_HSE06": {"electron": {"density_of_states": 1.6, "harmonic_mean": 1.3}, "hole": {"density_of_states": 3.1, "harmonic_mean": 2.7}}}, "run_times": ["HSE06 relaxation and search for lower electronic states in our DFT code, 3 runs (143 atoms): 36 to 47 s each on one H100.", "HSE06 in our DFT code: both charges' relaxations, the points of both curves, and the searches for lower electronic states (143 atoms): 341 s on one H100.", "HSE06 relaxation of the perfect supercell, and band edges in the primitive cell, in our DFT code (144 atoms): 19 s on one H200.", "HSE06 electron–phonon couplings with the band edges in our DFT code (143 atoms): 239 s on one H100.", "DD-r²SCAN in our DFT code: both charges' relaxations, the points of both curves, and the searches for lower electronic states (143 atoms): 469 s on one H100.", "DD-r²SCAN relaxation of the perfect supercell, and band edges in the primitive cell, in our DFT code (144 atoms): 17 s on one H200.", "HISS in our DFT code: both charges' relaxations, the points of both curves, and the searches for lower electronic states (143 atoms): 437 s on one H100.", "HISS relaxation of the perfect supercell, and band edges in the primitive cell, in our DFT code (144 atoms): 49 s on one H200.", "r²SCAN in our DFT code: both charges' relaxations, the points of both curves, and the searches for lower electronic states (143 atoms): 1,741 s on 32 vCPUs (AMD EPYC 9755).", "r²SCAN relaxation of the perfect supercell, and band edges in the primitive cell, in our DFT code (144 atoms): 20 s on 32 vCPUs (AMD EPYC)."]}